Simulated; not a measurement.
{"formula": "Li4Br3Cl", "space_group": "Pmn2_1", "property": "relaxed structure and formation energy", "method": {"name": "r²SCAN", "program": "dft", "known_error": "On oxides and halides in our tests, it missed measured formation enthalpies by 0.07 eV per atom and volumes by 1% on average. Its competing phases and elements may have used any of our builds. Put on one zero, their energies agreed within 0.13 meV per atom in nine of ten, but about one magnetic run in fifty ended in another state."}, "notes": ["A learned potential took the relaxation's first steps, and DFT finished it. No distortion of lower symmetry was looked for, except any that an order of spins or orbitals brings, so the crystal may be unstable against one.", "The hull is built from a list of measured and predicted phases of these elements, in the same method. Most of those were relaxed by a learned potential and then loosely by DFT, which in a few left the potential's cell as it was.", "A label such as Li1 counts that element's sites, in the structure's order.", "The formation energy is relative to bcc Li, solid Br₂ and Cl₂ molecules.", "Our list of phases has no other structure of this formula, so none was compared.", "The gap of a halide in r²SCAN is typically 25 to 35% too narrow, by our tests."], "values": {"formation_energy_eV_per_atom": -1.822, "energy_above_hull_meV_per_atom": 2, "cohesive_energy_eV_per_atom": 3.27, "band_gap_eV": 5.81, "gap_is_direct": true, "least_direct_gap_eV": 5.81, "density_g_per_cm3": 2.64, "volume_Å3_per_atom": 23.81, "magnetic_order": "none", "dimensions_of_bonding": 3, "is_polar": true, "nearest_neighbours_Å": {"Li–Cl": 2.37, "Li–Br": 2.52}, "neighbours": {"Li1": "1 Cl at 2.38 Å and 3 Br (2 at 2.53 and 1 at 2.54 Å) [LiClBr₃ tetrahedron, angles 106 to 113°]", "Li2": "1 Cl at 2.37 Å and 3 Br at 2.52 Å [LiClBr₃ tetrahedron]", "Li3": "1 Cl at 2.38 Å and 3 Br (1 at 2.53 and 2 at 2.54 Å) [LiClBr₃ tetrahedron, angles 106 to 112°]", "Br1": "4 Li (1 at 2.52 and 3 at 2.54 Å)", "Br2": "4 Li (1 at 2.52, 2 at 2.53 and 1 at 2.54 Å)", "Cl": "4 Li (1 at 2.37 and 3 at 2.38 Å)"}, "shortest_distances_of_other_pairs_Å": {"Li–Li": 3.85}, "lowest_mixture_of_other_formulas": [{"formula": "LiBr", "space_group": "P6_3mc", "share_of_atoms": 0.75, "formation_energy_eV_per_atom": -1.743, "structure_is_from": "the Materials Project"}, {"formula": "LiCl", "space_group": "Fm-3m", "share_of_atoms": 0.25, "formation_energy_eV_per_atom": -2.071, "structure_is_from": "the Materials Project"}], "energy_above_that_mixture_meV_per_atom": 2}, "structure": {"cell": {"a": 8.177, "b": 7.087, "c": 6.575}, "sites": [["Li", "2a", 0, 0.1496, 0], ["Li", "2a", 0, 0.829, 0.4755], ["Li", "4b", 0.2404, 0.6728, 0.0009], ["Br", "2a", 0, 0.1611, 0.6142], ["Br", "4b", 0.2492, 0.3318, 0.1149], ["Cl", "2a", 0, 0.8311, 0.1144]], "relaxed_in": "r²SCAN", "before_relaxation": {"source": "a calculated one from the Alexandria database", "space_group": "Pmn2_1", "cell": {"a": 8.269, "b": 7.177, "c": 6.621}, "sites": [["Li", "2a", 0, 0.1486, 0], ["Li", "2a", 0, 0.829, 0.477], ["Li", "4b", 0.2406, 0.6726, 0.0013], ["Br", "2a", 0, 0.161, 0.613], ["Br", "4b", 0.2488, 0.3318, 0.1138], ["Cl", "2a", 0, 0.8306, 0.1141]]}}, "notes_on_the_results": {"notes": ["Through its 3 Br and 1 Cl, each Li shares corners with 12 Li (Li–Cl/Br–Li 108 to 113°).", "The LiBr in the mixture lies 7 meV per atom below its usual form, which is in space group Fm-3m (COD 9008664).", "The relaxed crystal is itself among the listed phases, one from Alexandria.", "No moments survive from a start with parallel spins.", "The band gap is direct, at Γ."]}, "run_times": {"relaxation_and_ground_state": ["The learned potential PET-MAD, first guess at the structure, which DFT may not use (16 atoms): 15 s on 4 vCPUs (AMD EPYC).", "r²SCAN single point, 2 runs (16 atoms): 12 s (36 k-points, spin-polarised) and 13 s (120 k-points) on 4 vCPUs (AMD EPYC).", "r²SCAN relaxation (16 atoms, 36 k-points, 3 steps): 7 s on 16 vCPUs (AMD EPYC).", "r²SCAN single point with band energies (16 atoms, 36 k-points, bands at 66 k-points): 11 s on 16 vCPUs (AMD EPYC).", "r²SCAN single point with band energies (16 atoms, 36 k-points, bands at 4 k-points): 7 s on 4 vCPUs (AMD EPYC).", "Together these used 7.9 vCPU-minutes."]}}